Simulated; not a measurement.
{"formula": "Li2C2", "space_group": "Immm", "property": "spin–orbit splittings at the band edges", "method": {"name": "r²SCAN with spin–orbit coupling", "program": "dft", "known_error": "In our tests on 11 semiconductors with no atom heavier than tellurium, r²SCAN's split-off energies were typically 5% under the measured ones (in Carrier and Wei, arXiv:cond-mat/0403409), while its gaps are usually too narrow, and its spin splittings have had only one test against measurement (Sakano et al., arXiv:1205.3005)."}, "notes": ["The bands, and so the gap, were made self-consistent with spin–orbit coupling, with no atom moved.", "The crystal has an inversion, which with time reversal keeps every level twofold, so no band's spins are split.", "Coordinates of k are in the reciprocal axes of the conventional cell.", "The remaining notes are on the crystal's structure and ground state.", "The gap in r²SCAN is typically 20 to 30% too narrow, by our tests."], "structure": {"cell": {"a": 3.611, "b": 4.822, "c": 5.358}, "sites": [["Li", "4i", 0, 0, 0.2387], ["C", "4g", 0, 0.3705, 0]], "relaxed_in": "r²SCAN", "starting_structure": "a measured one from the Crystallography Open Database"}, "values": {"r²SCAN_gap_without_the_coupling_eV": 3.76, "r²SCAN_gap_with_the_coupling_eV": 3.76, "valence_top_at": "zone-boundary point k = (0.5, 0.5, 0.5)", "conduction_bottom_at": "Γ", "valence_spin_splitting_meV": 0, "valence_spin_splitting_coefficient_α_eV_Å": 0, "conduction_spin_splitting_meV": 0, "conduction_spin_splitting_coefficient_α_eV_Å": 0}, "ground_state": {"method": "r²SCAN", "program": "dft", "energy_above_hull_meV_per_atom": 11, "magnetic_order": "none"}, "notes_on_the_results": {"notes": ["Without the coupling, neither edge is a threefold level that lies clear of the other bands, so no split-off energy is given."]}, "run_times": {"this_property": ["r²SCAN+SOC single point with band energies (4 atoms, 256 k-points, with a search for the band edges over many further k-points): 7 s on 4 vCPUs (AMD EPYC)."]}}